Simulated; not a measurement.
{"formula": "Sc4InSnN2", "space_group": "P-6m2", "property": "Mössbauer parameters", "of": {"nucleus": "119Sn"}, "method": {"name": "r²SCAN", "program": "dft", "known_error": "In our tests its isomer shifts missed 27 measured ones by 0.12 mm/s on average, and its splittings were typically a quarter off, and too large for tin(II)."}, "notes": ["The parameters are for atoms at rest. Velocities are for the γ ray of 23.87 keV. The splitting has the sign of eQVzz, for the excited level's tabulated quadrupole moment Q of −132 mb (Stone, IAEA, INDC(NDS)-0833, 2021).", "The isomer shift is against CaSnO₃ or SnO₂, from the density at the nucleus by a straight line that is fitted to the measured shifts of 27 sites. How well it ranks similar crystals hasn't been tested.", "Spin–orbit coupling is left out, which can move the gradients at and beside In and Sn. In our tests it moved some heavy elements' by next to nothing, and Bi's in Bi₂Se₃ by over half."], "values": {"sites": {"Sn": {"isomer_shift_mm_per_s": 2.13, "quadrupole_splitting_mm_per_s": 2.75, "Vzz_1e21_V_per_m2": -33.2, "asymmetry": 0, "Vzz_axis": "along c"}}}, "structure": {"cell": {"a": 3.281, "c": 14.617}, "sites": [["Sc", "2g", 0, 0, 0.3338], ["Sc", "2h", "1/3", "2/3", 0.1708], ["In", "1a", 0, 0, 0], ["Sn", "1d", "1/3", "2/3", 0.5], ["N", "2i", "2/3", "1/3", 0.2531]], "relaxed_in": "r²SCAN", "starting_structure": "a calculated one from the Open Quantum Materials Database"}, "ground_state": {"method": "r²SCAN", "program": "dft", "energy_above_hull_meV_per_atom": 40, "magnetic_order": "none"}, "notes_on_the_results": {"notes": ["By Löwdin's projections, Sn's valence shell holds 1.49 s and 2.99 p electrons, of which the p orbital along the axis of Vzz holds 1.32 electrons, and the two across it 0.83 each on average. These counts move charge from anions to cations, so they compare only between sites with like neighbours, and to about 0.03 electron. In our tests such counts followed large changes of a gradient, but not always those of about 10%. In a few test crystals an s electron was worth about +3.6 mm/s of shift, and a p electron −0.4."]}, "run_times": {"this_property": ["r²SCAN single point with electric field gradients (8 atoms, 3,750 k-points): 19 s on 16 vCPUs (AMD EPYC).", "r²SCAN single point with electric field gradients (8 atoms, 1,805 k-points): 25 s on 4 vCPUs (AMD EPYC).", "r²SCAN single point (8 atoms, 900 k-points): 27 s on 4 vCPUs (AMD EPYC).", "Together these used 8.5 vCPU-minutes."]}}